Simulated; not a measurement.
{"formula": "LaCu2SnN", "space_group": "Cmcm", "property": "relaxed structure and formation energy", "method": {"name": "r²SCAN", "program": "dft", "known_error": "On compounds other than oxides and halides in our tests, it missed measured formation enthalpies by 0.06 eV per atom and volumes by 1.6% on average. Its competing phases and elements may have used any of our builds. Put on one zero, their energies agreed within 0.13 meV per atom in nine of ten, but about one magnetic run in fifty ended in another state."}, "notes": ["A learned potential took the relaxation's first steps, and DFT finished it. No distortion of lower symmetry was looked for, except any that an order of spins or orbitals brings, so the crystal may be unstable against one.", "The values with spin–orbit coupling rest on a further run, with no atom moved. All the others leave it out.", "The hull is built from a list of measured and predicted phases of these elements, in the same method. Most of those were relaxed by a learned potential and then loosely by DFT, which in a few left the potential's cell as it was.", "In our tests the cohesive energies of 22 transition metals missed by 0.4 eV per atom on average, and a compound carries its elements' errors in proportion.", "The states at the Fermi level are averaged over about 0.1 eV.", "Our list of phases has no other structure of this formula, so none was compared."], "structure": {"cell": {"a": 3.691, "b": 13.65, "c": 6.978}, "sites": [["La", "4c", 0, 0.4638, 0.25], ["Cu", "8f", 0, 0.1387, 0.0676], ["Sn", "4c", 0, 0.7428, 0.25], ["N", "4a", 0, 0, 0]], "relaxed_in": "r²SCAN", "before_relaxation": {"source": "a calculated one from the Alexandria database", "space_group": "Cmcm", "cell": {"a": 3.641, "b": 13.97, "c": 7.03}, "sites": [["La", "4c", 0, 0.4647, 0.25], ["Cu", "8f", 0, 0.1368, 0.0672], ["Sn", "4c", 0, 0.7457, 0.25], ["N", "4a", 0, 0, 0]]}}, "values": {"formation_energy_eV_per_atom": -0.542, "energy_above_hull_meV_per_atom": 70, "cohesive_energy_eV_per_atom": 4.5, "band_gap_eV": 0.0, "states_at_fermi_level_per_eV_per_atom": 0.26, "unenhanced_sommerfeld_coefficient_mJ_per_K2_per_mol_of_atoms": 0.61, "density_g_per_cm3": 7.53, "volume_Å3_per_atom": 17.58, "magnetic_order": "none", "formation_energy_with_spin_orbit_eV_per_atom": -0.542, "band_gap_with_spin_orbit_eV": 0.0, "states_at_fermi_level_with_spin_orbit_per_eV_per_atom": 0.26, "dimensions_of_bonding": 3, "is_polar": false, "nearest_neighbours_Å": {"Cu–N": 1.95, "La–N": 2.59, "Cu–Sn": 2.65}, "neighbours": {"La": "4 N at 2.59 Å, 8 Cu (4 at 3.21 and 4 at 3.28 Å), 2 Sn at 3.54 Å and 4 La (2 at 3.63 and 2 at 3.69 Å) [1 more Sn at 3.81 Å]", "Cu": "1 N at 1.95 Å, 1 Cu at 2.55 Å, 3 Sn (2 at 2.65 and 1 at 2.74 Å) and 4 La (2 at 3.21 and 2 at 3.28 Å)", "Sn": "6 Cu (4 at 2.65 and 2 at 2.74 Å) and 2 La at 3.54 Å [1 more La at 3.81 Å]", "N": "2 Cu at 1.95 Å (180° apart) and 4 La at 2.59 Å [NCu₂La₄ octahedron]"}, "shortest_distances_of_other_pairs_Å": {"Sn–Sn": 3.69}, "lowest_mixture_of_other_formulas": [{"formula": "LaN", "space_group": "I4mm", "share_of_atoms": 0.4, "formation_energy_eV_per_atom": -1.531, "structure_is_from": "our own calculations"}, {"formula": "Cu", "share_of_atoms": 0.4}, {"formula": "Sn", "share_of_atoms": 0.2}], "energy_above_that_mixture_meV_per_atom": 70}, "notes_on_the_results": {"notes": ["Through its 4 N, La shares edges with 4 La, and corners with 4 La (La–N–La 180°). That count leaves out Cu and Sn.", "The formation energy is relative to double hcp La, fcc Cu, grey Sn and N₂ molecules.", "The LaN in the mixture lies 12 meV per atom below a measured form, which is in space group Fm-3m (COD 1537959).", "No lower state came from starting with parallel spins.", "Its electrons could fill whole bands, but these overlap the next by at least 1.90 eV."]}, "run_times": {"relaxation_and_ground_state": ["The learned potential PET-MAD, first guess at the structure, which DFT may not use (10 atoms): 13 s on 4 vCPUs (AMD EPYC).", "r²SCAN single point, 5 runs (10 atoms): from 11 s (60 k-points, spin-polarised) to 25 s (540 k-points) on 4 vCPUs (AMD EPYC), summing to 90 s.", "r²SCAN relaxation, 2 runs (10 atoms): 15 s (240 k-points, 7 steps) and 22 s (540 k-points, 5 steps) on 16 vCPUs (AMD EPYC).", "r²SCAN single point with band energies (10 atoms, 270 k-points, bands at 220 k-points): 14 s on 16 vCPUs (AMD EPYC).", "r²SCAN single point with density of states (10 atoms, 144 k-points, 1,152-point k-mesh for the density of states): 15 s on 16 vCPUs (AMD EPYC).", "r²SCAN+SOC single point with density of states (10 atoms, 144 k-points, 1,152-point k-mesh for the density of states): 35 s on 16 vCPUs (AMD EPYC).", "Together these used 34 vCPU-minutes."]}}